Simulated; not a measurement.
{"formula": "TlCr2SnO8", "space_group": "C2/m", "property": "magnetocrystalline anisotropy and orbital moments", "method": {"name": "r²SCAN with spin–orbit coupling, by second variation with a local stand-in for r²SCAN's exchange–correlation kernel in the spins' response", "program": "dft", "known_error": "On 20 ferromagnetic metals in our tests, given their measured structures and orders, it had the measured easy direction for 15 and the anisotropy constant within a factor of two for 10, but another order can reverse its sign."}, "notes": ["These values belong to the calculated collinear order, which may well not be the real one, and another order would have others.", "The finest k-mesh has 1,568 points, with 112 empty bands and a smearing of 0.1 eV.", "The remaining notes are on the crystal's structure and ground state.", "r²SCAN+U can choose the wrong magnetic order, or give one to a crystal that really has none."], "caution": "The crystal's structure or ground state is in some doubt; see the notes after the results.", "values": {"anisotropy_constant_MJ_per_m3": null}, "structure": {"cell": {"a": 8.661, "b": 5.626, "c": 7.966, "beta": 96.22}, "sites": [["Tl", "2a", 0, 0, 0], ["Cr", "4i", 0.3814, 0, 0.7073], ["Sn", "2c", 0, 0, 0.5], ["O", "4i", 0.236, 0, 0.5498], ["O", "4i", 0.3164, 0, 0.8873], ["O", "8j", 0.0112, 0.2513, 0.3136]], "relaxed_in": "r²SCAN+U (U = 1 eV on Cr)", "starting_structure": "a calculated one from the Alexandria database"}, "ground_state": {"method": "r²SCAN+U", "program": "dft", "energy_above_hull_meV_per_atom": 91, "magnetic_order": "ferromagnetic", "kind_of_order_is_decided_in_this_method": false}, "notes_on_the_results": {"notes": ["None of the figures below is given as a value, since it is an oxide or a halide that comes out as a metal, which is often false and then spoils the anisotropy.", "Spin–orbit coupling is added to the collinear state by second variation. In r²SCAN the spin moments within atomic spheres are Cr 0.39 μB. This calculation leaves out the U, so its moments and gap differ from the ground state's. The net spin moment gives μ₀M = 0.06 T.", "The easiest direction comes out as [0.83 0 1]. Spins along b cost 0.0074 meV per magnetic atom more, and along [1 0 −0.96], the hardest, 0.0259. The barrier between the first two is K = 0.0123 MJ/m³, to within about 0.0051 from the k-points and their smearing.", "Orbital moments within atomic spheres, in second variation, with the spins along [0.83 0 1] and then along b, and positive where parallel to the atom's spin: Cr −0.009 and −0.006 μB.", "The remaining notes are on the crystal's structure and ground state.", "The magnetic order is undecided, since the lowest states are too close to rank with confidence.", "The ground state's Fermi level lies about 0.5 eV above a gap of about 1.8 eV, with 1 electron between them for every 12 atoms.", "The crystal comes out as a metal with its U, which suits insulators: a U favours moments, and an order of charges or orbitals that would open a gap can be missed."]}, "run_times": {"this_property": ["r²SCAN single point with force-theorem magnetic anisotropy, 2 runs (12 atoms, 196 k-points, spin-polarised): 83 s and 2.6 min (1,568-point k-mesh for the non-self-consistent bands) on 16 vCPUs (Intel Xeon).", "pymatgen, Ewald sums of magnetic dipoles: 1 s on 4 vCPUs (Intel Xeon).", "Together these used 64 vCPU-minutes."]}}